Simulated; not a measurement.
{"formula": "ScMgAl4", "space_group": "F-43m", "property": "plasma frequency and Fermi velocity", "method": {"name": "r²SCAN", "program": "The DFT code and BoltzTraP2 26.3.1", "known_error": "In our tests on 28 metals, its plasma frequencies missed the measured ones by 13% in the median and were mostly too high, most of all in the magnets Fe and FeSn, at 1.7 and 2.6 times the measured."}, "notes": ["BoltzTraP2 interpolated the bands from 165 irreducible k-points. The sums over the Fermi surface are at 300 K, without spin–orbit coupling. The plasma frequency is Drude's, unscreened. All electrons are taken to have one mean free path λ, which isn't calculated. Correlations that make electrons heavier are left out."], "structure": {"cell": {"a": 7.584}, "sites": [["Sc", "4a", 0, 0, 0], ["Mg", "4c", 0.25, 0.25, 0.25], ["Al", "16e", 0.6252, 0.6252, 0.6252]], "relaxed_in": "r²SCAN", "starting_structure": "a calculated one from the Alexandria database"}, "values": {"plasma_frequency_eV": 5.3, "rms_fermi_velocity_1e5_m_per_s": 5.74, "resistivity_times_mean_free_path_1e-16_ohm_m2": 10.7}, "ground_state": {"method": "r²SCAN", "program": "dft", "energy_above_hull_meV_per_atom": 82, "magnetic_order": "none"}, "notes_on_the_results": {"notes": ["On their own k-mesh, these sums have 0.59 states per eV and atom at the Fermi level."]}, "run_times": {"this_property": ["r²SCAN single point with band energies, 5 runs (6 atoms, 432 k-points): from 9 s (bands at 35 k-points) to 19 s (bands at 320 k-points) on 4 vCPUs, summing to 71 s.", "BoltzTraP2, band interpolation and Boltzmann transport, 3 runs (6 atoms, 5 bands): from 7 s (35 irreducible k-points) to 9 s (165 irreducible k-points) on 4 vCPUs (AMD EPYC), summing to 25 s.", "Together these used 6.4 vCPU-minutes."]}}